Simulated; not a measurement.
{"formula": "BeGeAsP", "space_group": "I2_12_12_1", "property": "relaxed structure and formation energy", "method": {"name": "r²SCAN", "program": "dft", "known_error": "On compounds other than oxides and halides in our tests, it missed measured formation enthalpies by 0.06 eV per atom and volumes by 1.6% on average. Its competing phases and elements may have used any of our builds. Put on one zero, their energies agreed within 0.13 meV per atom in nine of ten, but about one magnetic run in fifty ended in another state."}, "notes": ["A learned potential took the relaxation's first steps, and DFT finished it. No distortion of lower symmetry was looked for, except any that an order of spins or orbitals brings, so the crystal may be unstable against one.", "The hull is built from a list of measured and predicted phases of these elements, in the same method. Most of those were relaxed by a learned potential and then loosely by DFT, which in a few left the potential's cell as it was.", "The formation energy is relative to hcp Be, diamond Ge, black As (not its usual form) and black P (measured enthalpies usually start from red P or else from white P, which lies higher).", "Our list of phases has no other structure of this formula, so none was compared."], "structure": {"cell": {"a": 5.284, "b": 5.297, "c": 10.628}, "sites": [["Be", "4c", 0, 0.25, 0.1184], ["Ge", "4c", 0, 0.25, 0.6221], ["As", "4a", 0.2182, 0, 0.25], ["P", "4b", 0.25, 0.4777, 0]], "relaxed_in": "r²SCAN", "before_relaxation": {"source": "a calculated one from the Open Quantum Materials Database", "space_group": "I2_12_12_1", "cell": {"a": 5.313, "b": 5.324, "c": 10.712}, "sites": [["Be", "4c", 0, 0.25, 0.1176], ["Ge", "4c", 0, 0.25, 0.6219], ["As", "4a", 0.2132, 0, 0.25], ["P", "4b", 0.25, 0.4739, 0]]}}, "values": {"formation_energy_eV_per_atom": -0.285, "energy_above_hull_meV_per_atom": 8, "cohesive_energy_eV_per_atom": 3.77, "band_gap_eV": 0.97, "gap_is_direct": false, "least_direct_gap_eV": 1.39, "density_g_per_cm3": 4.19, "volume_Å3_per_atom": 18.59, "magnetic_order": "none", "dimensions_of_bonding": 3, "is_polar": false, "nearest_neighbours_Å": {"Be–P": 2.19, "Be–As": 2.25, "Ge–P": 2.35}, "neighbours": {"Be": "2 P at 2.19 Å and 2 As at 2.25 Å [BeP₂As₂ tetrahedron, angles 103 to 112°]", "Ge": "2 P at 2.35 Å and 2 As at 2.41 Å [GeP₂As₂ tetrahedron]", "As": "2 Be at 2.25 Å and 2 Ge at 2.41 Å", "P": "2 Be at 2.19 Å and 2 Ge at 2.35 Å"}, "shortest_distances_of_other_pairs_Å": {"Be–Be": 3.65, "Be–Ge": 3.68, "Ge–Ge": 3.7}, "lowest_mixture_of_other_formulas": [{"formula": "BeGeAs2", "space_group": "I-42d", "share_of_atoms": 0.5, "formation_energy_eV_per_atom": -0.244, "structure_is_from": "the Materials Project"}, {"formula": "BeGeP2", "space_group": "I-42d", "share_of_atoms": 0.5, "formation_energy_eV_per_atom": -0.341, "structure_is_from": "the Materials Project"}], "energy_above_that_mixture_meV_per_atom": 8}, "notes_on_the_results": {"notes": ["Through its 2 As and 2 P, Be shares corners with 4 Be (Be–P/As–Be 113 to 118°) and 8 Ge. Through its 2 As and 2 P, Ge shares corners with 8 Be and 4 Ge (Ge–P/As–Ge 104°).", "No moments survive from a start with parallel spins.", "The band gap is indirect, from Γ to a point near k = (0, 0, 0.89). The least direct gap lies at a point near k = (0, 0, 0.07). Here k is in the reciprocal axes of the conventional cell.", "At its size, the gap in r²SCAN is typically 20 to 40% too narrow, by our tests, and can be under half the real one."]}, "run_times": {"relaxation_and_ground_state": ["The learned potential PET-MAD, first guess at the structure, which DFT may not use (8 atoms): 13 s on 4 vCPUs (AMD EPYC).", "r²SCAN single point, 2 runs (8 atoms): 8 s (72 k-points, spin-polarised) and 10 s (245 k-points) on 4 vCPUs (AMD EPYC).", "r²SCAN relaxation (8 atoms, 128 k-points, 6 steps): 12 s on 4 vCPUs (AMD EPYC).", "r²SCAN single point with band energies, 4 runs (8 atoms, 144 k-points): from 9 s (bands at 8 k-points) to 19 s (bands at 142 k-points) on 4 vCPUs, summing to 49 s.", "Together these used 6.1 vCPU-minutes."]}}